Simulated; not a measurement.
{"material": "amorphous SiO₂/largely crystalline HfO₂ with an oxide layer of 75% Ti and 25% Li", "family": "dipole layers between amorphous silica and largely crystalline hafnia", "design": {"dopant": "Li", "codopant": "Ti", "share": 75}, "added_cations_1e14_per_cm2": {"Li": 1.81, "Ti": 5.44}, "method": "Learned potentials made this structure. NEP89 quenched the two films, and PET-MAD relaxed them, and then, with every mass set to 25 u, melted the middle of the stack at 5000 K, held it at 3200 K for 4.5 ps, cooled it to 1400 K in 9 ps and then to 100 K, and relaxed it. r²SCAN at 500 eV (PAW, Γ point, dipole correction) then relaxed it for up to 12 steps, towards 0.12 eV/Å. Atoms tagged 0 stayed where the potentials put them, and those tagged 2 moved as one body. The undoped stacks' and crystalline oxides' values were calculated beforehand in the DFT code, with the same PAW files. A threshold shift is the vacuum step of a blank, which is the same stack with a layer of HfO₂, less this stack's.", "check_against_measurements": "This method missed its check: for six elements, differences between mean shifts were 0.32 V off, where 0.25 was allowed and predicting no change gives 0.44. That supports a large change's direction, and not its size. The other quantities are unchecked. No measured shift was compared for Li. Measured with Ti alone, in other stacks: about +0.25 V for 1 nm of its oxide (Maeng et al., Applied Physics Letters 96, 082905, 2010).", "limits": "There is no silicon channel, gate metal or fixed charge, and the layer was put at the interface by hand. The potentials have no explicit long-range electrostatics. PET-MAD's energies favour large dipoles more than r²SCAN's do, so it probably exaggerates differences between layers. The slab's free faces can set its gap. The melt's height is fixed by an assumed volume for each oxide, which the added thickness mostly repeats.", "note": "This is one small glass. Its step scatters from glass to glass by 0.6 to 1.2 V, depending on the layer, so only the mean of many is a prediction. A state's shares are as the DFT code divides it among the atoms, and another division would give other shares.", "zero_of_the_shifts": "The blank only adds HfO₂ to HfO₂, which should shift nothing, yet its vacuum step lies 0.26 ± 0.05 V from that of the stack with no layer, for an unknown cause. So the zero of these shifts is unsure by about that much, and those from the blank were mostly more negative than the measured ones.", "threshold_shift_of_all_cells_V": {"mean": -0.454, "standard_error": 0.077, "cells": 128, "mean_from_the_stack_with_no_layer": -0.189}, "r2SCAN": {"vacuum_step_hafnia_less_silica_eV": 0.703, "slab_gap_eV": 3.103, "highest_filled_state_shares": {"Si": 0.0, "O": 0.95, "Hf": 0.04, "Li": 0.0, "Ti": 0.0}, "lowest_empty_state_shares": {"Si": 0.01, "O": 0.21, "Hf": 0.02, "Li": 0.0, "Ti": 0.77}, "threshold_shift_V": -2.304, "largest_force_left_eV_per_angstrom": 0.099, "dopants": {"Li": {"effective_coordination_number": 3.21, "oxygen_bond_angstrom": 1.919, "share_of_its_oxygens_on_Si": 0.29, "share_of_its_oxygens_on_Hf": 0.71}, "Ti": {"effective_coordination_number": 4.21, "oxygen_bond_angstrom": 1.871, "share_of_its_oxygens_on_Si": 0.29, "share_of_its_oxygens_on_Hf": 0.52}}, "Si_O_Si_bridges": 43, "oxygens_on_one_Si": 8, "O_O_bonds": 0}, "structure_from_the_learned_potentials": {"cell_angstrom": [10.5, 10.5, 28.0], "elements": "Si Si Si Si O Si O O O O O O O O Si O Si O O O O Si Si O Si O Si Si O Si O Si O O Si O O Si Si O Si O O O Si O Si O O O O O O O O Si O O O Si O O O O O O Si O O O Si O O O O Hf Hf Hf O O Hf O Hf O Hf O O Hf O O Hf Hf O O Hf Hf O O Hf Hf O O O O Hf O O Hf O Hf O O Hf O O O O O O O Hf O O O O Hf Hf O O O O O Hf Hf O O O O O O O O Hf Hf Li O O O Ti Ti O O Ti O Ti O O O O Ti O Ti Li O O", "tags": "101101010100101010011001100100000010100100011100110111110010110101011110122222222111122111122121111111221112212121212212111211212211122212122222111111111111111111111", "positions_angstrom": [[4.184, 8.808, 13.969], [0.029, 0.477, 6.042], [3.146, 9.928, 11.247], [1.328, 1.119, 9.676], [0.359, 4.674, 5.403], [9.629, 2.775, 10.808], [9.82, 3.483, 7.425], [7.204, 0.087, 12.171], [0.684, 6.24, 7.613], [9.318, 9.162, 11.889], [0.181, 1.954, 5.391], [3.672, 9.9, 7.694], [9.879, 7.704, 9.753], [10.15, 7.222, 5.414], [4.7, 3.827, 9.322], [7.643, 7.976, 5.492], [10.305, 6.336, 8.959], [6.54, 6.491, 7.29], [8.519, 3.264, 5.122], [4.444, 10.132, 10.275], [8.88, 6.449, 11.738], [5.299, 6.483, 8.302], [2.772, 0.63, 7.093], [5.049, 5.059, 13.34], [8.513, 10.452, 11.273], [7.267, 3.893, 7.344], [9.726, 9.904, 8.563], [3.638, 5.818, 13.212], [4.418, 3.445, 7.794], [9.18, 8.419, 5.919], [9.658, 9.838, 5.243], [4.358, 3.107, 6.223], [4.987, 6.878, 5.211], [2.139, 1.494, 8.321], [8.876, 5.057, 12.63], [1.559, 10.446, 6.251], [3.749, 7.237, 14.011], [0.732, 6.16, 5.983], [6.57, 6.749, 5.702], [5.122, 7.952, 8.952], [3.713, 6.039, 5.874], [9.44, 8.628, 7.538], [3.912, 6.239, 7.478], [4.324, 2.977, 10.51], [4.041, 9.112, 9.086], [3.234, 6.279, 11.64], [8.556, 4.02, 8.299], [9.779, 0.637, 7.487], [5.721, 9.04, 13.677], [7.495, 4.224, 12.744], [2.232, 6.563, 5.481], [0.511, 2.459, 10.004], [5.404, 5.286, 9.389], [9.312, 5.667, 14.059], [8.487, 3.194, 9.686], [9.809, 7.727, 11.408], [7.074, 5.351, 5.051], [8.817, 5.601, 8.622], [9.299, 1.362, 11.486], [9.993, 3.36, 5.814], [1.147, 5.97, 9.942], [2.167, 0.66, 11.0], [3.708, 4.437, 5.526], [0.603, 10.168, 9.376], [3.584, 1.677, 6.134], [7.156, 4.247, 15.405], [7.146, 3.866, 5.72], [4.081, 3.768, 15.593], [2.739, 8.472, 10.182], [8.502, 10.157, 9.636], [1.984, 6.965, 10.926], [5.812, 2.971, 5.49], [7.654, 2.725, 18.846], [0.593, 6.618, 22.896], [7.597, 6.617, 22.889], [4.096, 10.499, 21.418], [5.846, 2.663, 22.519], [7.596, 0.0, 21.42], [5.846, 4.134, 21.126], [9.348, 6.662, 20.933], [9.345, 2.663, 22.525], [9.585, 2.754, 17.021], [4.166, 9.509, 17.432], [8.531, 1.242, 14.413], [0.328, 9.123, 16.944], [5.847, 6.661, 20.933], [9.346, 4.134, 21.135], [4.03, 4.302, 17.712], [2.444, 4.831, 13.672], [4.191, 5.538, 19.36], [7.518, 9.464, 17.481], [7.596, 5.248, 21.416], [7.592, 3.811, 22.946], [0.467, 5.545, 19.315], [0.596, 5.25, 21.421], [7.401, 4.192, 17.47], [3.783, 9.588, 15.314], [7.532, 8.046, 19.034], [0.594, 4.273, 17.738], [2.358, 1.601, 18.764], [0.516, 2.656, 14.582], [2.975, 1.887, 14.516], [2.342, 1.414, 20.936], [2.345, 9.387, 21.135], [9.424, 1.512, 18.796], [0.692, 0.287, 19.131], [2.181, 3.127, 17.114], [0.594, 0.001, 21.422], [5.848, 1.411, 20.936], [5.793, 6.9, 18.807], [2.342, 6.665, 20.938], [0.605, 2.783, 19.111], [4.096, 5.249, 21.417], [3.991, 2.826, 19.112], [4.098, 6.616, 22.891], [3.38, 0.944, 17.031], [9.345, 9.385, 21.13], [4.097, 3.808, 22.944], [4.083, 0.22, 19.281], [5.847, 9.383, 21.129], [5.828, 1.59, 18.83], [7.594, 0.237, 19.262], [5.768, 5.459, 17.371], [0.595, 1.368, 22.896], [9.26, 5.412, 17.246], [9.198, 6.859, 18.812], [2.346, 2.662, 22.522], [9.247, 0.142, 17.26], [7.594, 9.059, 22.946], [0.593, 9.06, 22.947], [4.109, 8.054, 18.977], [0.789, 4.935, 15.75], [2.262, 7.141, 18.861], [2.344, 7.913, 22.523], [4.096, 9.058, 22.945], [0.596, 3.811, 22.949], [7.494, 9.596, 15.382], [7.596, 1.368, 22.895], [5.812, 8.212, 17.089], [4.095, 1.366, 22.89], [2.346, 4.135, 21.132], [9.345, 1.414, 20.939], [5.846, 7.911, 22.519], [9.345, 7.912, 22.519], [6.442, 8.054, 15.164], [7.57, 5.457, 19.218], [5.826, 1.792, 14.416], [9.859, 4.015, 11.818], [4.341, 1.916, 15.664], [6.232, 3.798, 14.017], [0.874, 7.607, 11.911], [9.043, 7.946, 16.974], [7.007, 0.209, 14.055], [0.554, 7.725, 15.461], [10.069, 6.269, 15.59], [5.906, 0.278, 17.284], [3.231, 9.506, 12.76], [0.656, 0.15, 15.633], [0.376, 8.014, 18.799], [9.931, 1.528, 15.511], [2.28, 8.724, 17.432], [2.06, 3.571, 14.952], [2.239, 0.158, 14.702], [2.387, 5.628, 17.593], [5.683, 2.906, 17.268]]}, "structure_after_r2SCAN": {"cell_angstrom": [10.5, 10.5, 28.0], "elements": "Si Si Si Si O Si O O O O O O O O Si O Si O O O O Si Si O Si O Si Si O Si O Si O O Si O O Si Si O Si O O O Si O Si O O O O O O O O Si O O O Si O O O O O O Si O O O Si O O O O Hf Hf Hf O O Hf O Hf O Hf O O Hf O O Hf Hf O O Hf Hf O O Hf Hf O O O O Hf O O Hf O Hf O O Hf O O O O O O O Hf O O O O Hf Hf O O O O O Hf Hf O O O O O O O O Hf Hf Li O O O Ti Ti O O Ti O Ti O O O O Ti O Ti Li O O", "tags": "101101010100101010011001100100000010100100011100110111110010110101011110122222222111122111122121111111221112212121212212111211212211122212122222111111111111111111111", "positions_angstrom": [[3.883, 8.662, 13.871], [0.029, 0.477, 6.042], [3.032, 9.876, 11.194], [1.3, 1.132, 9.666], [0.359, 4.674, 5.403], [9.566, 2.76, 10.812], [9.82, 3.483, 7.425], [7.061, -0.024, 12.036], [0.684, 6.24, 7.613], [9.286, 9.163, 11.846], [0.181, 1.954, 5.391], [3.672, 9.9, 7.694], [9.921, 7.756, 9.687], [10.15, 7.222, 5.414], [4.907, 3.754, 9.294], [7.643, 7.976, 5.492], [10.286, 6.339, 8.948], [6.54, 6.491, 7.29], [8.519, 3.264, 5.122], [4.371, 10.072, 10.29], [8.826, 6.444, 11.528], [5.299, 6.483, 8.302], [2.772, 0.63, 7.093], [4.807, 4.788, 13.127], [8.43, 10.431, 11.24], [7.267, 3.893, 7.344], [9.726, 9.904, 8.563], [3.465, 5.668, 13.064], [4.418, 3.445, 7.794], [9.18, 8.419, 5.919], [9.658, 9.838, 5.243], [4.358, 3.107, 6.223], [4.987, 6.878, 5.211], [2.139, 1.494, 8.321], [8.74, 5.085, 12.471], [1.559, 10.446, 6.251], [3.648, 7.047, 13.911], [0.732, 6.16, 5.983], [6.57, 6.749, 5.702], [5.118, 7.952, 8.939], [3.713, 6.039, 5.874], [9.44, 8.628, 7.538], [3.912, 6.239, 7.478], [4.818, 2.788, 10.452], [4.001, 9.076, 9.077], [3.202, 6.234, 11.495], [8.556, 4.02, 8.299], [9.779, 0.637, 7.487], [5.391, 9.053, 13.568], [7.368, 4.236, 12.439], [2.232, 6.563, 5.481], [0.449, 2.439, 10.001], [5.44, 5.28, 9.372], [9.005, 5.763, 13.897], [8.452, 3.177, 9.66], [9.776, 7.735, 11.343], [7.074, 5.351, 5.051], [8.817, 5.601, 8.622], [9.186, 1.354, 11.479], [9.993, 3.36, 5.814], [1.069, 5.898, 9.928], [2.15, 0.683, 10.974], [3.708, 4.437, 5.526], [0.603, 10.172, 9.359], [3.584, 1.677, 6.134], [6.852, 4.165, 15.152], [7.146, 3.866, 5.72], [3.58, 3.844, 15.464], [2.652, 8.427, 10.06], [8.483, 10.16, 9.596], [1.921, 6.924, 10.861], [5.812, 2.971, 5.49], [7.209, 2.718, 18.611], [0.161, 6.586, 22.692], [7.165, 6.585, 22.684], [3.664, 10.467, 21.214], [5.414, 2.631, 22.314], [7.164, -0.031, 21.216], [5.414, 4.102, 20.922], [8.916, 6.63, 20.729], [8.913, 2.631, 22.321], [9.159, 2.786, 16.834], [3.803, 9.468, 17.249], [8.136, 1.316, 14.237], [-0.073, 9.209, 16.93], [5.415, 6.629, 20.729], [8.915, 4.102, 20.93], [3.598, 4.31, 17.543], [2.156, 4.793, 13.405], [3.779, 5.542, 19.159], [7.132, 9.449, 17.354], [7.164, 5.216, 21.211], [7.16, 3.779, 22.742], [0.004, 5.49, 19.117], [0.164, 5.218, 21.217], [7.003, 4.182, 17.239], [3.368, 9.379, 15.194], [7.131, 8.027, 18.889], [0.176, 4.242, 17.547], [1.948, 1.573, 18.534], [0.14, 2.644, 14.427], [2.656, 1.93, 14.317], [1.911, 1.382, 20.732], [1.913, 9.355, 20.93], [8.984, 1.537, 18.609], [0.274, 0.236, 18.814], [1.753, 3.082, 16.963], [0.162, -0.031, 21.217], [5.416, 1.379, 20.731], [5.417, 6.864, 18.611], [1.91, 6.633, 20.733], [0.175, 2.748, 18.932], [3.664, 5.217, 21.213], [3.582, 2.803, 18.903], [3.666, 6.584, 22.687], [3.031, 0.935, 16.746], [8.913, 9.353, 20.925], [3.665, 3.776, 22.74], [3.655, 0.215, 19.054], [5.415, 9.351, 20.925], [5.392, 1.573, 18.625], [7.164, 0.232, 19.078], [5.367, 5.422, 17.158], [0.163, 1.336, 22.692], [8.867, 5.43, 17.022], [8.802, 6.831, 18.637], [1.914, 2.631, 22.317], [8.797, 0.19, 17.084], [7.162, 9.027, 22.742], [0.161, 9.029, 22.743], [3.751, 8.036, 18.78], [0.458, 4.942, 15.549], [1.889, 7.147, 18.693], [1.913, 7.881, 22.318], [3.664, 9.026, 22.741], [0.164, 3.779, 22.744], [7.202, 9.592, 15.215], [7.164, 1.336, 22.691], [5.47, 8.18, 16.893], [3.663, 1.334, 22.686], [1.914, 4.103, 20.928], [8.913, 1.382, 20.735], [5.414, 7.879, 22.314], [8.913, 7.88, 22.315], [6.17, 8.046, 15.026], [7.164, 5.428, 18.994], [5.494, 1.775, 14.203], [9.806, 4.024, 11.786], [4.028, 2.011, 15.487], [6.131, 3.644, 13.683], [0.828, 7.567, 11.859], [8.67, 7.998, 16.854], [6.694, 0.172, 13.91], [0.236, 7.773, 15.417], [9.766, 6.324, 15.459], [5.518, 0.25, 17.095], [2.957, 9.283, 12.628], [0.284, 0.196, 15.569], [-0.015, 7.976, 18.684], [9.552, 1.55, 15.357], [1.883, 8.797, 17.358], [1.709, 3.587, 14.747], [2.001, 0.245, 14.971], [1.957, 5.621, 17.439], [5.253, 2.88, 17.016]]}, "run_times": ["melt and quench of 2 cells with the learned potential PET-MAD, 64 runs (165 atoms): 2,270 to 5,485 s each on 4 vCPUs (AMD EPYC, Intel Xeon).", "r²SCAN relaxation, 128 runs (165 atoms): 124 to 843 s each on 16 vCPUs (AMD EPYC, Intel Xeon).", "HSE06 single point, 4 runs (165 atoms): 485 to 1,230 s each on 16 vCPUs (AMD EPYC, Intel Xeon)."]}